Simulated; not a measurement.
{"property": "formation energy and charge levels of a defect in a 2D semiconductor or insulator", "host": "monolayer WSi₂N₄ (MoSi₂N₄ type (α₁))", "formula": "WSi2N4", "defect": "F on an outer site of N", "symbol": "F_N", "series": ["Atoms on an outer site of N, in monolayer WSi₂N₄, with what is put in changing", "Monolayers with F on the site of an anion, with the host changing"], "method": "Plane-wave PAW DFT in our DFT code, on a free-standing monolayer that repeats only in its plane, with no symmetry and no vibrations. r²SCAN+rVV10 made 73 rough relaxations in a cell of 112 sites at one k-point, from different sites, remade bonds, random moves and net spins, and from the lowest neutral shapes among 120 relaxations in a learned potential. The search had no starts from the learned potential PET-MAD. In 3,051 other cases its starts gave a neutral form over 0.1 eV (4% of a typical gap) below the other first starts' in 1.0%, and such a form of another defect in 2.4%. That test covered only neutral states. r²SCAN+rVV10 relaxed the lowest few at each charge in the main cell of 252 sites at Γ, and HSE06, which has no dispersion here, relaxed the lowest few of those, and each charge's shape at the next. r²SCAN+rVV10 also tried HSE06's lowest. rev-vdW-DF2 relaxed only r²SCAN+rVV10's lowest, or failing that HSE06's. Each of these three functionals has its own lattice, which is held. Forces were brought under 0.025 eV/Å. The charges from −2 to +2 were tried. The screened hybrid is a single point on HSE06's structure. It is r²SCAN with a share of exact exchange that follows the sheet's calculated screening, from 11% at short range to 100% at long range. Spin–orbit coupling is only in the values that name it, which are single points with any moment along the normal. Each listed charge's lowest state in the main cell was tested by our DFT code's search for lower electronic states. A charged cell is corrected to a lone defect by our own form of the dielectric-slab correction (after Komsa and others, Phys. Rev. X 4, 031044), with r²SCAN+rVV10's static polarisabilities and the far atoms' potentials.", "lab_check_and_known_error": "This kind missed its lab check for levels, sites and ionisation energies, and passed it for the type of doping. The levels were measured by tunnelling in Mo and W dichalcogenides on substrates, while these sheets are free, and are themselves uncertain by 0.1 to 0.35 eV. With spin–orbit shifts added, HSE06's one-electron levels missed 21 measured depths by 0.30 eV on average (14% of the gap, against a mark of 10%), mostly by being shallower, and ordered 87% of clearly different pairs rightly. Its charge transition levels missed 12 by 0.29 eV (15%), the screened hybrid's by 0.27 (14%), and both ordered only 55% rightly. HSE06 had the measured type of doping in 24 of 26 cases, and the site, shape or spin in 10 of 14, some of them measured on thicker crystals, and two hosts' ionisation energies missed by 3% on average. Before doubtful measurements were set aside those were 25 of 29, 10 of 15 and, for three hosts, 6%. No formation energy was checked against a measurement. In r²SCAN+rVV10, and mostly in Mo and W dichalcogenides, a cell about twice as large moved formation energies and levels by 0.02 eV on average (under 1% of the mean energy or gap), though a shallow carrier's can move by 0.2. In that functional VASP repeated 49 formation energies to 0.02 eV on average (0.7% of their mean size), and 99 levels to under 0.01 eV (0.3% of the gap). In 59 cases from across this kind, a search with three times the starts found an HSE06 state that was over 0.1 eV lower (4% of a typical gap) at 10 of 195 charges, by up to 0.85 eV, though at none in a Mo or W dichalcogenide.", "definitions": "A defect counts as named while its guests stay near their sites and no other atom leaves its own by most of a bond. Other defects of the same atoms, such as swaps, weren't searched in full. Charge transition levels are thermodynamic, between the lowest shapes and spins found at each charge, and include the weakly screened energy of charging a sheet in vacuum. Of the band gaps, only the screened hybrid's and G₀W₀'s have that energy too, so a level just beyond another method's edge (a negative depth) can be inside a free sheet's gap. The screened hybrid's depths can be a few tenths of an eV too large, as its gap is mostly wider than G₀W₀'s and lacks spin–orbit coupling. A substrate or a dielectric would narrow the gap, and make donors and acceptors shallower. A carrier spreads over the cell if its mean weight on the outer half of the atoms is over 60% of that on all. A charge that is only such a carrier isn't counted, and a method that doesn't hold a charge has no value for its levels. A defect that is positive at mid-gap acts as a donor, and one that is negative as an acceptor, while a neutral one may still be a deep trap. There two charges are given where a level lies within 0.1 eV, and a neutral defect's spread carrier counts as given up. The screening length is 2π times the in-plane polarisability. One-electron levels are Kohn–Sham eigenvalues above that method's valence band, aligned by the far atoms with no charge correction. They're among the ten bands on either side of the last filled one, less those that spread over the cell. Without spin or spin–orbit coupling each holds two electrons. HSE06's solid reservoirs have r²SCAN+rVV10's cells, which are scaled to its own minimum unless they hold layers, chains or molecules. In a limit that is rich in one of the host's elements, the monolayer sets the other's, and no further compound is considered. A method in which the monolayer is unstable against its elements has no such limits. Heights count from the bent sheet, and nearest atoms are in Å from the defect's middle, with z along the normal. Moments are Hirshfeld's. A small v is a vacancy.", "notes": ["F_N(-2) fits the model of its charge poorly, so its correction is less sure.", "In r²SCAN+rVV10 the level to the charge +2 lies well inside the valence band, and isn't listed.", "In r²SCAN+rVV10 the level to the charge +1 lies well inside the valence band, and isn't listed."], "host_values": {"lattice_constants_Å": {"HSE06": [2.889], "r²SCAN+rVV10": [2.892], "rev-vdW-DF2": [2.907]}, "bonds_in_HSE06_Å": {"Si–N": [1.73, 1.74], "W–N": [2.08]}, "band_gap_eV": {"HSE06": 2.64, "screened hybrid": 3.26, "r²SCAN+rVV10": 2.24, "rev-vdW-DF2": 2.08, "r²SCAN+rVV10 with spin–orbit coupling": 2.23, "G₀W₀ from r²SCAN, on HSE06's structure": 3.07}, "valence_band_from_the_vacuum_eV": {"HSE06": -5.48, "screened hybrid": -5.79, "r²SCAN+rVV10": -5.22, "rev-vdW-DF2": -5.35, "r²SCAN+rVV10 with spin–orbit coupling": -5.22}, "static_screening_length_in_r²SCAN+rVV10_Å": 46.8, "formation_energy_eV_per_formula_unit": {"HSE06": -7.08, "r²SCAN+rVV10": -7.95, "rev-vdW-DF2": -7.24}}, "formation_energy_when_neutral_eV": {"from F₂ gas and N₂ gas": {"HSE06": 1.07, "r²SCAN+rVV10": 1.12, "rev-vdW-DF2": 0.84}}, "charge_with_the_Fermi_level_at_mid_gap": {"HSE06": "0", "screened hybrid": "0", "r²SCAN+rVV10": "0", "rev-vdW-DF2": "0"}, "charges_stable_within_the_gap": {"HSE06": [0, -1, -2], "screened hybrid": [0, -1, -2]}, "charge_transition_levels": [{"transition": "(0/-1)", "from_the_vacuum_eV": {"HSE06": -3.54, "screened hybrid": -3.57, "r²SCAN+rVV10": -3.63, "rev-vdW-DF2": -3.81, "r²SCAN+rVV10 with spin–orbit coupling": -3.63}, "above_the_valence_band_eV": {"HSE06": 1.94, "screened hybrid": 2.22, "r²SCAN+rVV10": 1.59, "rev-vdW-DF2": 1.54, "r²SCAN+rVV10 with spin–orbit coupling": 1.58}, "below_the_conduction_band_eV": {"HSE06": 0.7, "screened hybrid": 1.04, "r²SCAN+rVV10": 0.66, "rev-vdW-DF2": 0.54, "r²SCAN+rVV10 with spin–orbit coupling": 0.64}}, {"transition": "(-1/-2)", "from_the_vacuum_eV": {"HSE06": -3.01, "screened hybrid": -2.91, "r²SCAN+rVV10": -2.94, "rev-vdW-DF2": -3.32, "r²SCAN+rVV10 with spin–orbit coupling": -2.95}, "above_the_valence_band_eV": {"HSE06": 2.47, "screened hybrid": 2.89, "r²SCAN+rVV10": 2.27, "rev-vdW-DF2": 2.03, "r²SCAN+rVV10 with spin–orbit coupling": 2.27}, "below_the_conduction_band_eV": {"HSE06": 0.17, "screened hybrid": 0.37, "r²SCAN+rVV10": -0.03, "rev-vdW-DF2": 0.05, "r²SCAN+rVV10 with spin–orbit coupling": -0.04}}], "agreement_of_the_methods": "HSE06, r²SCAN+rVV10 and rev-vdW-DF2 agree on the sign of the formation energy from the elements, and span 0.28 eV, or 25% of the largest. HSE06, screened hybrid, r²SCAN+rVV10 and rev-vdW-DF2 agree on its charge at mid-gap. From the vacuum, the 4 functionals' (0/-1) levels span 0.27 eV, or 10% of HSE06's gap. From the vacuum, the 4 functionals' (-1/-2) levels span 0.41 eV, or 16% of HSE06's gap.", "states": [{"charge": 0, "method": "HSE06", "net_spin_μB": 0, "structure": "One F lies 0.92 Å outwards and 0.84 Å sideways from a site of N, with 1 Si at 1.63 Å. From it, that site's other neighbours are 2 Si at 2.63 Å.", "Bader_charges_e": ["F -0.90"], "one_electron_levels_in_the_gap_eV": {"HSE06": [], "r²SCAN+rVV10 with spin–orbit coupling": []}, "nearest_atoms": ["F 0.36 0.21 4.40", "Si 1.25 0.72 3.14", "Si -0.51 -1.79 2.93", "Si -1.81 0.45 2.93", "N 2.65 -0.20 3.48", "N 1.15 2.39 3.48", "N 1.02 0.59 1.38", "N -1.76 2.18 3.45", "N 1.01 -2.62 3.45", "N -0.40 -1.88 1.22", "N -1.83 0.60 1.22", "N -1.87 -2.74 3.47", "N -3.31 -0.25 3.47"]}, {"charge": -1, "method": "HSE06", "net_spin_μB": 1, "structure": "One F lies 1.36 Å outwards and 0.94 Å sideways from a site of N, with 1 Si at 1.66 Å. From it, that site's other neighbours are 2 Si at 2.92 Å.", "largest_moments_μB": ["Si 0.22", "Si 0.22", "Si 0.16", "N 0.05", "N 0.05"], "Bader_charges_e": ["F -0.90"], "one_electron_levels_in_the_gap_eV": {"HSE06": ["0.41: up, filled, 61% on Si, 29% on N, 5% on F, 5% on W", "2.23: down, empty, 62% on Si, 27% on N, 6% on W"], "r²SCAN+rVV10 with spin–orbit coupling": ["0.42: filled", "1.82: empty", "2.22: empty"]}, "charge_correction_eV": 1.19, "nearest_atoms": ["F -0.41 0.24 4.85", "Si -0.85 0.49 3.27", "Si 0.32 -1.86 2.95", "Si 1.77 0.65 2.95", "N -1.02 2.29 3.48", "N -2.49 -0.26 3.48", "N -0.98 0.56 1.34", "N 0.41 -1.92 1.22", "N 1.87 0.60 1.22", "N 1.80 -2.71 3.46", "N 3.25 -0.21 3.46", "N 1.88 2.33 3.48", "N -1.08 -2.79 3.48"]}, {"charge": -2, "method": "HSE06", "net_spin_μB": 0, "structure": "One F lies 1.49 Å outwards and 0.97 Å sideways from a site of N, with 1 Si at 1.67 Å. From it, that site's other neighbours are 2 Si at 2.97 Å. Of the host's atoms, these have drawn together: Si–Si from 2.89 to 2.43 Å (×2).", "Bader_charges_e": ["F -0.90"], "one_electron_levels_in_the_gap_eV": {"HSE06": ["0.69: filled, 63% on Si, 29% on N"], "r²SCAN+rVV10 with spin–orbit coupling": ["0.78 (×2): filled"]}, "charge_correction_eV": 4.7, "nearest_atoms": ["F -0.42 0.24 4.99", "Si -0.66 0.38 3.34", "Si 0.23 -1.86 2.98", "Si 1.72 0.73 2.98", "N -2.47 -0.27 3.52", "N -1.00 2.27 3.52", "N -0.96 0.55 1.32", "N 0.41 -1.94 1.23", "N 1.88 0.61 1.23", "N 1.78 -2.70 3.47", "N 3.23 -0.19 3.47", "N 1.93 2.40 3.50", "N -1.11 -2.87 3.50"]}], "lowest_neutral_shapes_of_the_search": [{"method": "r²SCAN+rVV10, roughly, in the small cell", "above_the_lowest_eV": 0.0, "net_spin_μB": 0, "structure": "One F lies 0.97 Å outwards and 0.84 Å sideways from a site of N, with 1 Si at 1.64 Å. From it, that site's other neighbours are 2 Si at 2.66 Å."}, {"method": "r²SCAN+rVV10, roughly, in the small cell", "above_the_lowest_eV": 2.35, "net_spin_μB": 0, "structure": "One Si lies 1.56 Å outwards and 0.38 Å sideways from a site of Si, with 2 N at 1.80 Å. From it, that site's other neighbours are 1 N at 3.38 Å. One F lies 0.33 Å sideways from a site of N, with 2 Si at 1.78 Å. Those two sites are 1.74 Å apart."}], "run_times": ["r²SCAN+rVV10 single point in our DFT code (112 atoms): 21 s on 4 vCPUs (AMD EPYC).", "r²SCAN+rVV10 rough relaxations of the search, up to eight in turn, in our DFT code, 16 runs (112 atoms): 121 to 1,512 s each on 4 vCPUs (AMD EPYC 9755).", "relaxations with a learned potential, and not DFT (112 atoms): 9 s on one shared H100.", "r²SCAN+rVV10 single point in our DFT code, 5 runs (252 atoms): 49 to 329 s each on 16 vCPUs (AMD EPYC, AMD EPYC 9755, Intel Xeon Platinum 8488C).", "r²SCAN+rVV10 relaxation in our DFT code, 7 runs (252 atoms): 179 to 513 s each on 16 vCPUs (AMD EPYC 9755).", "HSE06 single point in our DFT code (252 atoms): 15 s on one H200.", "HSE06 relaxation in our DFT code, 7 runs (252 atoms): 16 to 58 s each on one H100.", "HSE06 search for a lower electronic state in our DFT code, 3 runs (252 atoms): 59 to 74 s each on one H100.", "r²SCAN+rVV10 search for a lower electronic state in our DFT code, 3 runs (252 atoms): 501 to 1,134 s each on 16 vCPUs (AMD EPYC 9755).", "screened hybrid single point in our DFT code (252 atoms): 31 s on one H200.", "screened hybrid single point with a search for a lower electronic state in our DFT code, 3 runs (252 atoms): 54 to 132 s each on one H100.", "rev-vdW-DF2 single point in our DFT code (252 atoms): 57 s on 16 vCPUs (AMD EPYC).", "rev-vdW-DF2 relaxation with a search for a lower electronic state in our DFT code, 3 runs (252 atoms): 137 to 675 s each on 16 vCPUs (AMD EPYC 9755, Intel Xeon 6975P-C).", "r²SCAN+rVV10 spin–orbit single point in our DFT code (252 atoms): 18 s on one H200.", "r²SCAN+rVV10 spin–orbit single point with a search for a lower electronic state in our DFT code, 3 runs (252 atoms): 27 to 46 s each on one H100."]}